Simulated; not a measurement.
{"formula": "CePuH4", "space_group": "P4/mmm", "property": "Bader charges", "method": {"name": "r²SCAN, with Bader's analysis of the density", "program": "our DFT code", "known_error": "In our tests on over 100 crystals, our DFT code's and VASP's mean charges of an element differed by 0.01 e in the median, and by about 0.3 e at most, in perchlorates, where our DFT code's match a calculation with all the electrons."}, "notes": ["A Bader charge is not an oxidation state: in a salt it's usually smaller, and in an alloy it also counts how the atoms share the space.", "Our own script averages the atoms' charges, and gives any maximum of the density on a bond between two like atoms of a non-metal or metalloid to those atoms.", "Electrons between the atoms, as in an electride, count as an atom's unless the density has a maximum there.", "The values leave out spin–orbit coupling.", "The remaining notes are on the crystal's structure and ground state.", "r²SCAN leaves the 4f electron of trivalent Ce at the Fermi level, which can make an insulator a metal. A partly filled 4f shell has several states in r²SCAN, and a calculation can end in one that is up to 0.1 eV per atom above the lowest.", "A partly filled 5f shell has several states in r²SCAN, and a calculation can end in one that is up to 0.1 eV per atom above the lowest, with another gap and another ranking of the magnetic orders. In our tests, r²SCAN's volumes for metals with moments on plutonium ran from 6% too small to 10% too large.", "The ground state's moments on plutonium are the spins alone, without the orbital moments that spin–orbit coupling brings. The real moments on plutonium, and their order, may be quite different, and in many such metals they vanish.", "Spin–orbit coupling, which is left out, splits the 5f bands of plutonium, and DFT can miss strong correlation in them, so the real states at the Fermi level may be quite different.", "r²SCAN can give a metal moments that are too large, or that the real one lacks, and can choose the wrong order."], "caution": "The crystal's structure or ground state is in some doubt; see the notes after the results.", "values": {"mean_charges_e": {"Ce": 1.58, "Pu": 1.38, "H": -0.74}, "mean_basin_volumes_Å3": {"Ce": 22.0, "Pu": 23.6, "H": 8.7}}, "structure": {"cell": {"a": 3.845, "c": 5.435}, "sites": [["Ce", "1a", 0, 0, 0], ["Pu", "1d", 0.5, 0.5, 0.5], ["H", "4i", 0, 0.5, 0.2591]], "relaxed_in": "r²SCAN", "starting_structure": "a calculated one from the Alexandria database"}, "ground_state": {"method": "r²SCAN", "program": "our DFT code", "energy_above_hull_meV_per_atom": 3, "magnetic_order": "antiferromagnetic"}, "notes_on_the_results": {"notes": ["The remaining notes are on the crystal's structure and ground state.", "In its magnetic order, a distortion strains the crystal by up to 0.8% and shifts atoms by up to 0.03 Å, which is averaged out in the structure that is given.", "The ground state's bands, in r²SCAN, touch or overlap only slightly, and that functional can close a real gap."]}, "run_times": {"this_property": ["Our DFT code, r²SCAN single point with Bader charges (12 atoms, 560 k-points, spin-polarised): 89 s on 16 vCPUs (AMD EPYC)."]}}